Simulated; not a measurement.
{"formula": "La2ZrS5", "space_group": "Pnma", "property": "the gap and the moments in a hybrid functional", "method": {"name": "a hybrid functional, starting from the crystal as relaxed in r²SCAN", "program": "dft", "settings": {"hybrid": "PBE0"}, "run_in": "PBE0", "as_run": ["The DFT code calculated the crystal as relaxed in r²SCAN, with no atom moved, in PBE0, which has 25% exact exchange at every range, with the rest of exchange and correlation from PBE."], "in_general": "Bands and any moments are made self-consistent in the hybrid from the ground state's magnetic order, with atoms held and without spin–orbit coupling. The less a crystal screens, the more exact exchange it needs. In our tests against 125 nonmagnetic solids' measured gaps, HSE06 was mostly nearer where PBE0 gave under 5 eV, which averaged 0.5 too wide. PBE0 was nearer above. Beyond 6.5 eV both fell short. The DFT code gives the levels and the moments, and our own scripts find the band edges among them."}, "notes": ["The DFT code calculated the crystal as relaxed in r²SCAN, with no atom moved, in PBE0, which has 25% exact exchange at every range, with the rest of exchange and correlation from PBE."], "structure": {"cell": {"a": 11.599, "b": 8.224, "c": 7.445}, "sites": [["La", "8d", 0.1724, 0.0013, 0.0529], ["Zr", "4c", 0.0093, 0.25, 0.5729], ["S", "4c", 0.0046, 0.25, 0.9417], ["S", "4c", 0.19, 0.25, 0.3576], ["S", "4c", 0.2932, 0.25, 0.8368], ["S", "8d", 0.0762, 0.5339, 0.6739]], "relaxed_in": "r²SCAN", "starting_structure": "a measured one from the Crystallography Open Database"}, "values": {"band_gap_by_PBE0_in_eV": 2.55}, "notes_on_the_results": {"notes": ["Band gap (PBE0): 2.55 eV, direct, at Γ. r²SCAN's own gap is 1.42 eV, and direct."]}, "run_times": {"this_calculation": ["PBE0 single point with band energies (32 atoms, 18 k-points, bands at 1 k-point): 46 s on 32 vCPUs (AMD EPYC)."]}}